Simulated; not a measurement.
{"material": "Nb₃Sb on 3C-SiC(110)", "family": "contacts to silicon carbide", "design": {"semiconductor": "3C-SiC", "face": "(110)", "contact": "Nb3Sb"}, "name": "Nb₃Sb on 3C-SiC(110)", "semiconductor": "3C-SiC", "semiconductor_face": "(110)", "contact": "Nb3Sb", "contact_structure": "relaxed from COD 1538942", "contact_space_group": "Pm-3n", "spin": "none, so any magnetic order is left out", "terminating_element": null, "segregated_element": null, "method": "Periodic cells of alternating semiconductor and contact, each with two interfaces and its own orientation of the contact, which takes the strain. The learned potential PET-MAD chose each cell's endings and arrangement. Our DFT code then relaxed all but the semiconductor's middle in r²SCAN (PAW, 480 eV). A barrier joins r²SCAN's Fermi level to the bulk's HSE06 band edges through the electrostatic potential in that middle, with spin–orbit coupling in the valence edge. It and the interface energy are means of the cell's two interfaces. The interface energy is against the bulk semiconductor and the strained contact, whose strain energy is the learned potential's, at the chemical potentials given, which are in the middle of any range that is left free, and against the pure element for any added atoms. That with no reservoir has each cell at the potentials that favour it least, of those that the two crystals allow. A relaxation has settled once its forces are under 0.12 eV/Å and the next step promises under 0.03 eV, or once they are under 0.35 eV/Å and two steps have gained under 0.03 eV.", "check_against_measurements": {"summary": "This method failed its comparison with measurements on such contacts. Against 8 published barriers of cleanly laid or reacted contacts on bare 6H-SiC, it was 0.39 eV off (root mean square), and 0.18 eV too high on average. Seven more, on oxygen-covered 3C-SiC, were 0.71 eV too low. Over all 15, the difference between two contacts was 0.51 eV off, which is worse than the 0.41 eV of predicting none, and had the right sign in only 12 of 23 pairs that differ by 0.2 eV or more. Most compounds, and interface energies, are unchecked. The calculated gaps are 0.11 to 0.14 eV under the measured ones in Hara's thesis (Kyoto University). So these values are this method's, and aren't known to be a real contact's.", "properties": {}}, "notes": ["with one cell, the barrier is that of the arrangement found, and another search could give a different one", "every interface is clean and at 0 K; the search lets the outer 3 to 4 Å of each crystal mix, which for a reactive metal can take up most or all of the contact, as that may be only 11 Å thick", "the search is short and can miss the lowest arrangement, and the barriers have no image lowering or band bending", "the k-mesh is shifted to leave out the zone's centre, so states at a band's very edge aren't sampled; a negative barrier means that the Fermi level lies in the band, and its size is rough", "VASP supplied the band edges' small steps from the k-mesh to the true extrema, and the spin–orbit shift"], "electron_barrier_eV": 0.46, "hole_barrier_eV": 1.76, "hse06_band_gap_eV": 2.22, "interface_energy_J_per_m2": 1.84, "interface_energy_with_no_reservoir_J_per_m2": 2.04, "values_are": "means over the cells", "cells_without_a_result": 0, "barrier_standard_error_eV": 0.27, "barrier_standard_error_is": "from the 0.27 eV by which such a contact's cells usually scatter", "chemical_potentials_against_the_elements_eV": {"Si": -0.36, "C": -0.36, "Nb": -0.24, "Sb": -0.73}, "cells": [{"contact_face": "(110)", "contact_strains_percent": [1.0, 1.0], "area_angstrom2": 40.2, "formula": "C47Nb22Sb6Si47", "electron_barrier_eV": 0.46, "hole_barrier_eV": 1.76, "interface_energy_J_per_m2": 1.84, "rough_electron_barriers_at_the_semiconductors_upper_and_lower_faces_from_the_field_in_its_middle_eV": [0.4, 0.53], "k_mesh": [6, 4, 1], "largest_force_eV_per_angstrom": 0.198, "relaxation_settled": true, "thickest_mixed_layer_angstrom": 0.0, "contact_atoms": 28, "contact_atoms_over_3.6_angstrom_from_the_semiconductors": 17, "structure_from_the_learned_potential": {"lattice_angstrom": [[3.079, 4.354, 0.0], [-6.157, 4.354, 0.0], [2.97, -1.983, 37.366]], "species": ["Nb", "Nb", "Sb", "Sb", "Nb", "Nb", "Nb", "Nb", "C", "C", "Si", "C", "Si", "Si", "Si", "Si", "C", "Si", "C", "C", "C", "Si", "C", "C", "Si", "Si", "C", "C", "Si", "Si", "Si", "C", "Si", "C", "Si", "C", "Si", "C", "Si", "C", "Si", "C", "Si", "C", "Si", "C", "Si", "C", "Si", "C", "Si", "C", "Si", "C", "Si", "C", "Si", "C", "Si", "C", "Si", "C", "Si", "C", "Si", "C", "Si", "C", "Si", "C", "Si", "C", "Si", "C", "Si", "C", "Si", "C", "Si", "C", "Si", "Si", "Si", "C", "C", "C", "Si", "C", "C", "C", "Si", "Si", "C", "Si", "Si", "Si", "C", "C", "Si", "C", "Si", "C", "Nb", "Nb", "Nb", "Nb", "Nb", "Nb", "Sb", "Sb", "Nb", "Nb", "Nb", "Nb", "Nb", "Nb", "Sb", "Sb", "Nb", "Nb", "Nb", "Nb"], "cartesian_positions_angstrom": [[-4.612, 5.937, -15.796], [-1.427, 7.031, -15.77], [-2.168, 4.242, -14.872], [2.236, 4.41, -14.855], [0.003, 2.638, -13.703], [0.011, 6.017, -13.585], [-3.027, 6.509, -13.462], [-4.537, 4.308, -13.127], [-0.012, 3.368, -11.618], [-3.157, 3.237, -11.583], [-1.551, 2.274, -11.538], [-3.013, 7.623, -11.522], [1.524, 2.271, -11.483], [-1.528, 6.46, -11.394], [0.014, 4.363, -10.047], [-3.099, 4.323, -10.045], [-1.53, 1.108, -10.04], [0.004, 0.017, -10.038], [-4.619, 5.448, -10.006], [-1.552, 5.369, -9.927], [0.013, 3.27, -8.494], [-1.534, 2.185, -8.48], [-3.091, 3.253, -8.482], [-3.078, 7.631, -8.479], [1.546, 2.184, -8.46], [-1.55, 6.522, -8.439], [-1.537, 1.095, -6.94], [-4.614, 5.443, -6.93], [0.003, 4.356, -6.939], [-3.081, 4.347, -6.932], [0.001, 0.006, -6.932], [-1.543, 5.436, -6.913], [-1.542, 6.53, -5.382], [-3.081, 3.262, -5.39], [-4.617, 6.532, -5.388], [-3.08, 7.622, -5.392], [-1.539, 2.178, -5.391], [0.001, 3.268, -5.395], [-3.079, 4.354, -3.848], [-1.539, 5.442, -3.848], [-6.157, 4.354, -3.848], [-4.618, 5.442, -3.848], [0.0, 4.354, -3.848], [-1.539, 1.088, -3.848], [-1.539, 6.531, -2.309], [-3.079, 3.265, -2.309], [-4.618, 6.531, -2.309], [-3.079, 7.619, -2.309], [-1.539, 2.177, -2.309], [0.0, 3.265, -2.309], [-3.079, 4.354, -0.77], [-1.539, 5.442, -0.77], [-6.157, 4.354, -0.77], [-4.618, 5.442, -0.77], [0.0, 4.354, -0.77], [-1.539, 1.088, -0.77], [-1.539, 6.531, 0.77], [-3.079, 3.265, 0.77], [-4.618, 6.531, 0.77], [-3.079, 7.619, 0.77], [-1.539, 2.177, 0.77], [0.0, 3.265, 0.77], [-3.079, 4.354, 2.309], [-1.539, 5.442, 2.309], [-6.157, 4.354, 2.309], [-4.618, 5.442, 2.309], [0.0, 4.354, 2.309], [-1.539, 1.088, 2.309], [-1.539, 6.531, 3.848], [-3.079, 3.265, 3.848], [-4.618, 6.531, 3.848], [-3.079, 7.619, 3.848], [-1.539, 2.177, 3.848], [0.0, 3.265, 3.848], [-3.079, 4.352, 5.394], [-1.538, 5.439, 5.391], [-6.156, 4.355, 5.378], [-4.618, 5.442, 5.385], [-0.001, 4.348, 5.398], [-1.541, 1.087, 5.391], [1.543, 2.18, 6.917], [-1.538, 6.524, 6.927], [-1.543, 2.173, 6.93], [-3.074, 7.619, 6.913], [-0.003, 3.261, 6.948], [-3.079, 3.261, 6.948], [0.001, 0.022, 8.424], [-4.6, 5.429, 8.448], [1.521, 5.422, 8.465], [-1.538, 5.437, 8.482], [-3.079, 4.342, 8.494], [-0.005, 4.325, 8.53], [-3.084, 7.664, 9.945], [-4.582, 6.537, 9.959], [-1.528, 2.162, 9.976], [-1.584, 6.568, 9.983], [0.007, 3.193, 10.007], [-3.035, 3.28, 10.09], [3.001, 4.331, 11.53], [-4.528, 5.586, 11.579], [-2.686, 4.576, 11.608], [-1.438, 1.243, 11.629], [0.066, 2.834, 12.199], [-0.343, 6.268, 12.212], [-3.184, 6.704, 13.367], [-4.625, 4.475, 13.485], [1.493, 5.086, 13.905], [-1.613, 3.994, 14.02], [0.655, 2.372, 15.111], [-0.788, 6.62, 15.114], [-3.135, 5.048, 16.006], [-3.166, 8.32, 15.985], [-0.062, 4.505, 16.929], [-1.6, 2.327, 16.931], [-4.679, 6.13, 17.891], [-1.62, 7.236, 17.888], [-2.372, 4.501, 18.786], [2.238, 4.505, 18.786], [-0.075, 2.884, 19.72], [-0.056, 6.126, 19.727], [-3.144, 6.675, 20.633], [-4.688, 4.505, 20.65]]}, "structure_relaxed_in_r2scan": {"lattice_angstrom": [[3.079, 4.354, 0.0], [-6.157, 4.354, 0.0], [2.997, -1.905, 37.369]], "species": ["Nb", "Nb", "Sb", "Sb", "Nb", "Nb", "Nb", "Nb", "C", "C", "Si", "C", "Si", "Si", "Si", "Si", "C", "Si", "C", "C", "C", "Si", "C", "C", "Si", "Si", "C", "C", "Si", "Si", "Si", "C", "Si", "C", "Si", "C", "Si", "C", "Si", "C", "Si", "C", "Si", "C", "Si", "C", "Si", "C", "Si", "C", "Si", "C", "Si", "C", "Si", "C", "Si", "C", "Si", "C", "Si", "C", "Si", "C", "Si", "C", "Si", "C", "Si", "C", "Si", "C", "Si", "C", "Si", "C", "Si", "C", "Si", "C", "Si", "Si", "Si", "C", "C", "C", "Si", "C", "C", "C", "Si", "Si", "C", "Si", "Si", "Si", "C", "C", "Si", "C", "Si", "C", "Nb", "Nb", "Nb", "Nb", "Nb", "Nb", "Sb", "Sb", "Nb", "Nb", "Nb", "Nb", "Nb", "Nb", "Sb", "Sb", "Nb", "Nb", "Nb", "Nb"], "cartesian_positions_angstrom": [[-4.607, 5.844, -15.802], [-1.474, 6.962, -15.798], [-2.209, 4.173, -14.879], [2.203, 4.342, -14.855], [-0.011, 2.594, -13.714], [-0.009, 5.966, -13.53], [-3.027, 6.449, -13.441], [-4.569, 4.24, -13.179], [-0.001, 3.413, -11.645], [-3.16, 3.256, -11.603], [-1.528, 2.297, -11.546], [-2.998, 7.605, -11.524], [1.51, 2.28, -11.504], [-1.511, 6.46, -11.371], [0.024, 4.379, -10.043], [-3.102, 4.332, -10.042], [-1.517, 1.127, -10.046], [0.011, 0.015, -10.039], [-4.624, 5.458, -10.012], [-1.545, 5.37, -9.918], [0.014, 3.273, -8.497], [-1.533, 2.189, -8.479], [-3.091, 3.26, -8.483], [-3.074, 7.632, -8.479], [1.548, 2.188, -8.46], [-1.547, 6.522, -8.434], [-1.534, 1.101, -6.936], [-4.616, 5.444, -6.931], [0.008, 4.359, -6.94], [-3.081, 4.351, -6.93], [-0.0, 0.006, -6.931], [-1.54, 5.435, -6.913], [-1.54, 6.528, -5.381], [-3.082, 3.265, -5.391], [-4.614, 6.532, -5.388], [-3.076, 7.622, -5.391], [-1.539, 2.182, -5.388], [0.004, 3.269, -5.398], [-3.079, 4.354, -3.848], [-1.539, 5.442, -3.848], [-6.157, 4.354, -3.848], [-4.618, 5.442, -3.848], [0.0, 4.354, -3.848], [-1.539, 1.088, -3.848], [-1.539, 6.531, -2.309], [-3.079, 3.265, -2.309], [-4.618, 6.531, -2.309], [-3.079, 7.619, -2.309], [-1.539, 2.177, -2.309], [0.0, 3.265, -2.309], [-3.079, 4.354, -0.77], [-1.539, 5.442, -0.77], [-6.157, 4.354, -0.77], [-4.618, 5.442, -0.77], [0.0, 4.354, -0.77], [-1.539, 1.088, -0.77], [-1.539, 6.531, 0.77], [-3.079, 3.265, 0.77], [-4.618, 6.531, 0.77], [-3.079, 7.619, 0.77], [-1.539, 2.177, 0.77], [0.0, 3.265, 0.77], [-3.079, 4.354, 2.309], [-1.539, 5.442, 2.309], [-6.157, 4.354, 2.309], [-4.618, 5.442, 2.309], [0.0, 4.354, 2.309], [-1.539, 1.088, 2.309], [-1.539, 6.531, 3.848], [-3.079, 3.265, 3.848], [-4.618, 6.531, 3.848], [-3.079, 7.619, 3.848], [-1.539, 2.177, 3.848], [0.0, 3.265, 3.848], [-3.076, 4.353, 5.394], [-1.535, 5.438, 5.39], [-6.155, 4.354, 5.378], [-4.615, 5.44, 5.384], [0.0, 4.346, 5.398], [-1.541, 1.084, 5.39], [1.544, 2.179, 6.916], [-1.536, 6.523, 6.926], [-1.54, 2.169, 6.929], [-3.072, 7.618, 6.911], [-0.003, 3.26, 6.948], [-3.074, 3.256, 6.946], [0.008, 0.024, 8.42], [-4.59, 5.426, 8.444], [1.524, 5.419, 8.463], [-1.536, 5.436, 8.482], [-3.072, 4.339, 8.492], [-0.003, 4.324, 8.528], [-3.081, 7.671, 9.931], [-4.58, 6.54, 9.95], [-1.517, 2.148, 9.984], [-1.583, 6.574, 9.982], [0.013, 3.176, 9.992], [-3.036, 3.286, 10.109], [3.025, 4.299, 11.535], [-4.466, 5.6, 11.58], [-2.711, 4.581, 11.625], [-1.429, 1.186, 11.625], [0.056, 2.78, 12.209], [-0.312, 6.274, 12.197], [-3.2, 6.698, 13.388], [-4.645, 4.467, 13.484], [1.451, 5.06, 13.926], [-1.609, 4.014, 14.008], [0.626, 2.35, 15.108], [-0.806, 6.634, 15.138], [-3.186, 5.06, 16.044], [-3.168, 8.292, 15.995], [-0.071, 4.488, 16.919], [-1.609, 2.319, 16.93], [-4.67, 6.116, 17.894], [-1.642, 7.239, 17.895], [-2.38, 4.498, 18.779], [2.22, 4.501, 18.775], [-0.113, 2.884, 19.725], [-0.059, 6.133, 19.743], [-3.152, 6.665, 20.627], [-4.692, 4.501, 20.635]]}}], "notes_on_the_results": {"notes": ["the search could add or remove atoms at the chemical potentials given, as if from a reservoir, and the interface energy includes what that gained; had the two crystals been their only source, with pure elements left over, the same cells would give 2.04 J/m², or less if those elements reacted in turn"]}, "run_times": ["structure search with the learned potential PET-MAD (122 atoms): 752 s on 16 vCPUs (AMD EPYC).", "r²SCAN relaxation in our DFT code (122 atoms): 247 s on 16 vCPUs (Intel Xeon).", "r²SCAN single point in our DFT code (122 atoms): 285 s on 16 vCPUs (Intel Xeon)."]}